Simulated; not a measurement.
{"formula": "BaP10", "space_group": "Cmc2_1", "property": "self-trapping of a carrier as a small polaron", "of": {"carrier": "hole"}, "method": {"name": "r²SCAN supercell at one k-point, searched from several distortions in PBEsol, with the carrier's self-interaction avoided by taking its energy from an orbital of the distorted, neutral cell and its forces from a run with a twentieth of it, and corrected for the cell's size", "program": "VASP 6.6.1, with our DFT code for the permittivities, and pydefect 0.10.1 for the correction", "known_error": "In 34 cases in oxides and halides, of which only three were free holes, it agreed with measurement on whether a carrier traps itself."}, "notes": ["A starting distortion around a single atom was calculated for P, and for no other element. A lower state may have been missed, since the starting structures covered three of the eight sites of P.", "Only a few of the crystal's bonds and sites were distorted, so a trap elsewhere isn't ruled out.", "The remaining notes are on the crystal's structure and ground state.", "The gap in r²SCAN is typically 20 to 30% too narrow, by our tests."], "structure": {"cell": {"a": 6.485, "b": 12.864, "c": 12.119}, "sites": [["Ba", "4a", 0, 0.1868, 0], ["P", "4a", 0, 0.0682, 0.4482], ["P", "4a", 0, 0.0907, 0.726], ["P", "4a", 0, 0.1879, 0.5779], ["P", "4a", 0, 0.3901, 0.4005], ["P", "4a", 0, 0.4087, 0.2234], ["P", "4a", 0, 0.4471, 0.9404], ["P", "8b", 0.2453, 0.3746, 0.8409], ["P", "8b", 0.2496, 0.0228, 0.1906]], "relaxed_in": "r²SCAN", "starting_structure": "a calculated one from the Materials Project"}, "values": {"trapping_energy_eV": 0.0}, "ground_state": {"method": "r²SCAN", "program": "our DFT code", "energy_above_hull_meV_per_atom": 0, "magnetic_order": "none"}, "notes_on_the_results": {"notes": ["The supercell has 66 atoms, and its images lie 11.7 Å apart. In that cell, at one mean-value k-point, away from Γ, VASP relaxed seven starting distortions with PBEsol, and then with r²SCAN the lowest that stayed localised and the likeliest that didn't. In r²SCAN, at that k-point, the undistorted cell's highest filled orbital is 96% on P, counting only what lies within spheres about the atoms.", "No self-trapped hole was found. Held on and around one P (one with 1 Ba and 3 P neighbours), it costs 0.13 eV more than a free hole at the valence-band top, and is on the verge of spreading out. So the trapping energy is given as 0. A large polaron, wider than the cell, isn't ruled out."]}, "run_times": {"this_property": ["Our DFT code, r²SCAN single point (22 atoms, 24 k-points): 17 s on 4 vCPUs (Intel Xeon 6975P-C).", "Our DFT code, r²SCAN DFPT Γ-point phonons, permittivity and Born charges with their ground state (22 atoms, 48 k-points, further k-points of its own for the field's response): 2.4 min on 16 vCPUs (AMD EPYC).", "pydefect, finite-size charge corrections, 2 runs: 3 to 4 s each on 4 vCPUs (AMD EPYC)."]}}